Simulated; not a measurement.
{"formula": "CsGeBr3", "space_group": "Pm-3m", "property": "surface energy and band edges", "of": {"face": "(3 1 0)", "termination": "half a plane of Br, with CsGeBr at 0.87 Å beneath it as cut"}, "method": {"name": "r²SCAN+rVV10 on a slab, with HSE06 for the band edges that are marked so", "program": "dft", "known_error": "In our tests on ten faces, ionisation energies were on average 0.4 eV off in HSE06 and 0.8 in r²SCAN, and up to 1.1 and 1.7 too low (MgO), and seven faces' affinities 0.3 and 0.4 eV off on average, and up to 0.9 and 1.2; the surface energy is untested."}, "notes": ["The cut leaves half of one plane on each side, and a face that ends in a whole plane can have very different values.", "The cut breaks 14.7 Cs–Br (3.88 Å) and 4.2 Ge–Br (2.75 Å) bonds per nm², for the two new faces together.", "The slab is bare and stoichiometric. A learned potential (PET-OMat) chose its cut and starting positions, from which r²SCAN+rVV10 relaxed it, with its middle held. A reconstruction may have been missed.", "The remaining notes are on the crystal's structure and ground state.", "A real form can lie above another if it is made at high pressure or temperature. DFT can also misrank two forms, as r²SCAN puts rutile above anatase, and hcp Co above bcc."], "caution": "Some of these results are doubtful; see the notes after them.", "structure": {"cell": {"a": 5.493}, "sites": [["Cs", "1a", 0, 0, 0], ["Ge", "1b", 0.5, 0.5, 0.5], ["Br", "3c", 0, 0.5, 0.5]], "relaxed_in": "r²SCAN+rVV10", "starting_structure": "a calculated one from the Materials Project", "slab": {"atoms": 90, "thickness_A": 15.6, "surface_cell": {"a": 10.99, "b": 17.37, "gamma": 90.0}}}, "values": {"surface_energy_J_per_m2": null, "ionisation_energy_eV": 4.3, "electron_affinity_eV": 3.74, "ionisation_energy_hse06_eV": 4.44, "electron_affinity_hse06_eV": 3.57, "gap_at_face_eV": 0.55, "tensile_surface_stress_averaged_over_directions_N_per_m": -0.1, "outer_atoms_move_out_from_slab_middle_A": {"Br": {"least": -0.19, "greatest": 0.04}}}, "ground_state": {"method": "r²SCAN+rVV10", "program": "dft", "energy_above_hull_meV_per_atom": 8, "magnetic_order": "none"}, "notes_on_the_results": {"notes": ["Relaxed in a learned potential, the crystal would itself distort in this face's cell. That may have lowered the surface energy by up to 0.03 J/m², so it isn't given as a value. The slab's free planes may have distorted too, so its other values are less sure.", "Another cut of this face, which the learned potential puts about as low or lower, wasn't calculated to the end or failed a check.", "The remaining notes are on the crystal's structure and ground state.", "The crystal lies 8 meV per atom above another structure of this formula, one from the Materials Project in space group R3m.", "At its size, the gap in r²SCAN+rVV10 is typically 20 to 40% too narrow, by our tests, and can be under half the real one."]}, "run_times": {"this_property": ["The learned potential PET-OMat, first guess at the structure, which DFT may not use (5 atoms): 8 s on 4 vCPUs (AMD EPYC).", "The learned potential PET-OMat, screening and relaxations of candidate slabs, 4 runs (at most 128 atoms): from 47 s (1 face) to 2.4 min (7 faces) on 16 vCPUs, summing to 5.7 min.", "r²SCAN+rVV10 relaxation in a fixed cell, 12 runs (cell with vacuum): from 22 s (50 atoms, 6 k-points, 5 steps) to 3.6 min (90 atoms, 6 k-points, 7 steps) on 16 vCPUs, summing to 15 min.", "r²SCAN+rVV10 single point, 22 runs: from 8 s (5 atoms, 304 k-points) to 3.5 min (90 atoms, 6 k-points, cell with vacuum) on 16 vCPUs, summing to 17 min.", "r²SCAN+rVV10 single point, 2 runs (10 atoms): 10 s (120 k-points) and 37 s (132 k-points) on 4 vCPUs.", "r²SCAN+rVV10 single point with band energies, 6 runs (cell with vacuum): from 72 s (70 atoms, 12 k-points, bands at 14 k-points) to 3.8 min (90 atoms, 8 k-points, bands at 10 k-points) on 16 vCPUs, summing to 16 min.", "r²SCAN+rVV10 single point with band energies, 2 runs (5 atoms, bands at 1 k-point): 6 s (5×5×5 k-mesh) and 8 s (108 k-points) on 4 vCPUs (Intel Xeon).", "HSE06 single point with band energies (5 atoms, 5×5×5 k-mesh, bands at 1 k-point): 13 s on 16 vCPUs (AMD EPYC).", "HSE06 single point, 5 runs (cell with vacuum): from 92 s (60 atoms, 2 k-points) to 13 min (50 atoms, 6 k-points) on 16 vCPUs, summing to 23 min.", "Together these used 21 vCPU-hours.", "These runs were for 6 cuts of its faces together."]}}